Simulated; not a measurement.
{"formula": "TiSnSe3", "space_group": "Pnma", "property": "Bader charges", "method": {"name": "r²SCAN+rVV10, with Bader's analysis of the density", "program": "our DFT code", "known_error": "In our tests on over 100 crystals, our DFT code's and VASP's mean charges of an element differed by 0.01 e in the median, and by about 0.3 e at most, in perchlorates, where our DFT code's match a calculation with all the electrons."}, "notes": ["Sites are numbered by element in the order of the structure's list, and are given only where an element's atoms differ by 0.05 e or more.", "A Bader charge is not an oxidation state: in a salt it's usually smaller, and in an alloy it also counts how the atoms share the space.", "Our own script averages the atoms' charges, and gives any maximum of the density on a bond between two like atoms of a non-metal or metalloid to those atoms.", "The values leave out spin–orbit coupling."], "caution": "The crystal's structure or ground state is in some doubt; see the notes after the results.", "values": {"mean_charges_e": {"Ti": 1.73, "Sn": 0.94, "Se": -0.89}, "charges_of_unlike_sites_e": {"Se1": -0.94, "Se2": -0.91, "Se3": -0.83}, "mean_basin_volumes_Å3": {"Ti": 9.8, "Sn": 24.7, "Se": 29.5}}, "structure": {"cell": {"a": 9.383, "b": 3.713, "c": 14.115}, "sites": [["Ti", "4c", 0.155, 0.25, 0.048], ["Sn", "4c", 0.0503, 0.25, 0.6663], ["Se", "4c", 0.0157, 0.25, 0.8932], ["Se", "4c", 0.1783, 0.25, 0.4879], ["Se", "4c", 0.2555, 0.25, 0.2164]], "relaxed_in": "r²SCAN+rVV10", "starting_structure": "a calculated one from the Alexandria database"}, "ground_state": {"method": "r²SCAN+rVV10", "program": "our DFT code", "energy_above_hull_meV_per_atom": 15, "magnetic_order": "none"}, "notes_on_the_results": {"notes": ["The remaining notes are on the crystal's structure and ground state.", "The ground state's band edges weren't searched for again with spin–orbit coupling, so its gap with that may be too wide.", "In r²SCAN+rVV10, a gap as narrow as this crystal's is often half the real one, or less."]}, "run_times": {"this_property": ["Our DFT code, r²SCAN+rVV10 single point with Bader charges (20 atoms, 84 k-points): 32 s on 16 vCPUs (AMD EPYC)."]}}